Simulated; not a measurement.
{"formula": "ZnSe", "space_group": "P6_3mc", "property": "second-order optical susceptibility", "method": {"name": "r²SCAN perturbation theory to third order, for the electrons at low frequency with the ions held", "program": "The DFT code, with our own scripts for the figures over directions", "known_error": "In our tests on 17 crystals with gaps over 1.5 eV in r²SCAN, a main entry was typically 15% from the one measured with infrared light and at worst 3 times it, in NaNO₂, and small entries were far rougher."}, "notes": ["The response has local fields but no excitons, and keeps r²SCAN's own gap, which is about 1.9 eV on its k-mesh, though a mesh can miss the band edges.", "d is half of χ⁽²⁾, in Voigt's notation with x along a and z along c. Symmetry, and Kleinman's at low frequency, gives the entries that aren't listed, and all change sign in the inverted crystal.", "A powder's d is Kurtz and Perry's root mean square over orientations, which ignores phase matching. The largest d is a size, without its sign.", "Miller's ratio is the powder's d over the cube of the mean linear susceptibility.", "The remaining notes are on the crystal's structure and ground state.", "The gap in r²SCAN is typically 20 to 30% too narrow, by our tests."], "caution": "Some of these results are doubtful; see the notes after them.", "structure": {"cell": {"a": 4, "c": 6.57}, "sites": [["Zn", "2b", "1/3", "2/3", 0], ["Se", "2b", "1/3", "2/3", 0.374]], "relaxed_in": "r²SCAN", "starting_structure": "a measured one from the Crystallography Open Database"}, "values": {"powder_d_pm_per_V": 12.0, "largest_d_with_pump_and_harmonic_polarised_alike_pm_per_V": 24.8, "light_polarised_for_that_d": "along c", "d_pm_per_V": {"d33": 24.8, "d31": -9.86}, "refractive_indices_for_light_polarised": {"across c": 2.502, "along c": 2.525}, "miller_ratio_pm_per_V": 0.081}, "measured": ["Measured on ZnSe (F-43m): refractive index 2.4 (infrared).", "Measured on ZnSe (F-43m): refractive index 2.4 (mean value).", "Measured on ZnSe (F-43m): refractive index 2.44 (in the infrared).", "Measured on ZnSe (F-43m): refractive index 2.62 (average index, visible).", "Measured on ZnSe (cubic, F-43m): refractive index 2.6 (single crystal, at 633 nm).", "Measured on ZnSe (F-43m): refractive index 2.66 (at 588 nm)."], "ground_state": {"method": "r²SCAN", "program": "dft", "energy_above_hull_meV_per_atom": 0, "magnetic_order": "none"}, "notes_on_the_results": {"notes": ["The k-points, the basis and the real-space grids leave an error of up to about 21% of the largest entry of χ⁽²⁾. That is the program's own bound, whose part from the k-points was 2 to 25 times the true error in our tests."]}, "run_times": {"this_property": ["r²SCAN DFPT Raman tensors and χ⁽²⁾ with their ground state, 3 runs (4 atoms): from 2.1 min (144 k-points, 600-point k-mesh for the field's response in a reduced basis) to 16 min (320 k-points, 1,568-point k-mesh for the field's response in a reduced basis) on 16 vCPUs, summing to 26 min."]}}